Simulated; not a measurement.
{"material": "amorphous Ge₆Te₈₃Se₁₁", "family": "selector and phase-change alloys", "design": {"base": "Te", "second": "Se", "second_percent": 11, "third": "Ge", "third_percent": 6, "fourth": null, "fourth_percent": 0}, "nominal_atomic_percent": {"Ge": 6.0, "Se": 11.0, "Te": 83.0}, "method": "One cell of this glass, which learned potentials quenched from the melt and DFT then relaxed. One cell's values scatter about the glass's. The melts were cooled under a load, which was chosen to bring six trial glasses near their measured densities. So fast a quench leaves more disorder than a real glass has, and the composition may really crystallise or unmix. VASP then calculated the cells in r²SCAN+rVV10 at one k-point, without spin. A cell counts as relaxed if no force is over 0.15 eV/Å. A learned potential proposes how the ions follow a strain or a field, and directions in which it slides are pinned. That can leave one cell's modulus a fifth too high. The moduli are Voigt's averages, an upper bound. Neighbours are counted within 0.4 Å of the sum of their covalent radii but not across four-membered rings, and their means are over the atoms. The mean bond length averages each kind of bond's median. The formation energy is from the elements' crystals and molecules, whose runs had their own cutoff and k-meshes, with no correction. The electrons' responses are plain r²SCAN's. The spectrum is of independent electrons on a finer mesh, with the empty bands raised by HSE06's shift. Tauc's line is fitted where α is 100,000 to 400,000 per cm. The index is at 1550 nm, from that spectrum alone. The index leaves out the defects' absorption, below the Tauc gap or under 0.25 eV in r²SCAN. A nearly gapless cell's index can be a fifth from the others'.", "check_against_measurements": {"summary": "Against measurements on chalcogenide films and glasses, this method's mean error, and its root-mean-square error in a change, were: density 3% low and 4% (32 cases, and 1 with no value); Young's modulus 14% low and 20% (32 cases); index 7% high and 11% (18 cases); dielectric constant κ 4% high and 24% (8 cases, and 2 with no value); Tauc gap 22% low and 29% (27 cases). Over amorphous materials of all sorts, they were 1% high and 2% for 50 bond lengths, and 1% high and 13% for 53 coordination numbers. Between like materials the Tauc gap did no better than predicting no change. There were too few cases to judge dielectric constant κ. No formation energy or thermal conductivity was compared.", "properties": {"density": {"bar": "met", "least_change_taken_as_resolved": "10%"}, "Young's modulus": {"bar": "missed, with an error in a change of 20%, against a bar of 13% and 44% for predicting no change", "least_change_taken_as_resolved": "22%"}, "refractive index": {"bar": "missed, with an error in a change of 11%, against a bar of 3.5% and 22% for predicting no change", "least_change_taken_as_resolved": "13%"}, "mean bond length": {"bar": "missed, with an error in a change of 2.7% among films, against a bar of 2% and 22% for predicting no change", "least_change_taken_as_resolved": "4%"}, "mean coordination number": {"bar": "missed, with an error in a change of 13% (15% among films), against a bar of 10% and 69% for predicting no change", "least_change_taken_as_resolved": "17%"}}, "failed": {"Tauc gap, between like materials": "an error in a change of 29%, against a bar of 9% and 24% for predicting no change"}}, "atoms_in_the_cell": {"Ge": 6, "Se": 11, "Te": 83}, "density_g_per_cm3": 5.512, "youngs_modulus_gpa": 19.698, "mean_coordination": 2.34, "mean_bond_length_angstrom": 2.771, "formation_energy_ev_per_atom": 0.09, "bulk_modulus_gpa": 16.884, "shear_modulus_gpa": 7.544, "failures": [], "structure_from_the_learned_potential": {"cubic_cell_side_angstrom": 15.166, "positions_angstrom": {"Ge": [[0.79, 11.732, 14.99], [5.154, 10.82, 6.604], [3.173, 9.868, 15.006], [6.417, 10.666, 13.295], [1.862, 10.665, 3.144], [12.655, 9.429, 2.986]], "Se": [[7.7, 10.268, 11.368], [8.169, 4.672, 10.366], [3.151, 12.268, 0.035], [2.926, 8.874, 1.987], [1.042, 9.587, 13.981], [15.156, 11.659, 2.06], [10.667, 10.74, 12.643], [4.792, 8.913, 13.557], [14.226, 7.995, 2.03], [0.743, 0.153, 14.241], [3.555, 12.392, 3.408]], "Te": [[9.983, 14.744, 12.978], [9.538, 14.188, 0.773], [7.978, 8.631, 7.34], [9.395, 6.423, 2.884], [6.027, 6.889, 1.094], [8.139, 10.632, 0.049], [12.62, 10.745, 9.213], [14.249, 6.368, 13.698], [3.689, 12.875, 5.899], [12.456, 0.009, 1.18], [3.418, 6.081, 14.879], [3.018, 5.216, 7.071], [7.5, 4.87, 13.732], [10.182, 8.221, 9.641], [14.719, 4.079, 2.312], [12.222, 1.273, 13.392], [14.121, 7.004, 10.346], [3.203, 0.734, 12.193], [7.015, 0.612, 0.024], [13.479, 3.703, 9.857], [2.033, 4.384, 3.495], [6.409, 8.899, 3.421], [8.84, 14.138, 3.676], [2.222, 6.65, 10.911], [0.243, 0.644, 1.572], [5.197, 12.945, 12.873], [1.536, 1.467, 7.398], [9.842, 1.459, 4.706], [11.754, 4.473, 14.61], [9.281, 3.423, 0.329], [11.697, 4.012, 5.47], [10.838, 8.221, 4.452], [14.471, 9.825, 11.013], [0.611, 14.114, 5.463], [5.93, 4.914, 3.002], [2.137, 13.801, 10.671], [11.335, 2.295, 2.371], [11.172, 2.453, 10.899], [7.435, 13.402, 11.263], [5.392, 5.11, 8.35], [3.543, 0.574, 1.986], [1.303, 4.91, 13.2], [2.679, 1.849, 4.455], [11.058, 7.049, 0.423], [14.503, 12.756, 7.617], [4.052, 8.581, 5.782], [14.727, 14.712, 9.726], [0.089, 2.174, 11.343], [10.855, 12.928, 7.109], [7.644, 7.307, 10.558], [11.4, 5.762, 7.671], [14.333, 2.777, 6.43], [13.481, 10.558, 5.215], [5.038, 1.861, 10.303], [1.682, 3.634, 9.193], [5.287, 10.911, 9.189], [8.583, 1.09, 7.693], [5.289, 2.648, 13.931], [4.8, 15.037, 8.259], [6.276, 1.005, 2.646], [14.036, 7.048, 7.548], [11.41, 6.833, 11.792], [4.805, 5.668, 11.111], [11.252, 12.704, 4.255], [2.565, 10.7, 9.413], [12.796, 10.346, 14.027], [8.184, 13.368, 7.499], [1.002, 9.606, 5.336], [7.297, 6.382, 5.035], [8.785, 4.212, 7.905], [11.502, 11.105, 1.367], [6.05, 1.447, 6.382], [11.284, 12.675, 11.025], [13.781, 0.675, 4.684], [3.489, 3.432, 0.789], [7.509, 1.059, 11.605], [2.493, 8.098, 8.257], [11.431, 0.318, 9.043], [13.332, 6.046, 3.656], [14.302, 13.26, 13.748], [9.114, 7.311, 13.509], [7.591, 10.647, 5.511], [6.265, 11.383, 1.901]]}}, "structure_relaxed_by_dft": {"cubic_cell_side_angstrom": 15.302, "positions_angstrom": {"Ge": [[0.844, 11.981, 15.194], [5.206, 10.67, 6.65], [3.202, 10.046, 15.133], [6.521, 10.756, 13.378], [1.919, 10.775, 3.148], [12.629, 9.587, 3.05]], "Se": [[7.898, 10.122, 11.59], [8.18, 4.603, 10.542], [3.214, 12.439, 0.106], [2.933, 8.962, 1.933], [1.037, 9.844, 14.126], [0.042, 11.84, 2.118], [10.783, 10.735, 12.833], [4.832, 9.043, 13.736], [14.17, 8.086, 2.105], [0.709, 0.381, 14.466], [3.661, 12.447, 3.587]], "Te": [[9.959, 14.972, 12.809], [9.85, 14.432, 0.217], [8.098, 8.741, 7.459], [9.648, 6.435, 2.76], [6.442, 6.566, 0.833], [8.188, 10.898, 0.065], [12.757, 10.599, 9.337], [14.539, 6.255, 13.762], [3.529, 12.654, 6.134], [12.399, 0.105, 1.058], [3.707, 6.039, 14.759], [2.82, 5.301, 7.188], [7.722, 4.866, 13.973], [10.367, 8.185, 9.983], [14.73, 4.247, 2.571], [12.413, 1.506, 13.125], [14.282, 6.944, 10.604], [3.207, 0.799, 12.102], [6.156, 0.282, 15.254], [14.004, 3.625, 9.959], [2.035, 5.049, 3.039], [6.369, 8.82, 3.387], [8.94, 14.383, 3.803], [2.346, 6.772, 10.92], [0.142, 0.913, 1.803], [5.12, 12.898, 12.71], [1.634, 1.267, 7.591], [9.903, 1.478, 4.858], [11.908, 4.296, 14.675], [9.542, 3.335, 0.58], [12.086, 4.129, 5.766], [10.774, 8.367, 4.456], [14.619, 9.795, 11.188], [0.688, 14.25, 5.601], [5.938, 4.995, 3.047], [1.996, 13.958, 10.857], [11.489, 2.346, 2.523], [11.388, 2.573, 10.638], [6.886, 13.603, 10.696], [5.4, 5.23, 8.181], [3.268, 0.874, 2.783], [1.568, 4.973, 13.086], [2.899, 2.894, 4.667], [11.389, 7.051, 0.475], [14.624, 12.957, 7.766], [3.984, 8.487, 5.773], [14.718, 14.755, 9.876], [15.097, 2.066, 12.166], [10.908, 12.868, 7.259], [7.784, 7.284, 10.768], [11.47, 5.925, 7.849], [14.682, 2.844, 6.528], [13.647, 10.733, 5.187], [4.955, 1.966, 10.161], [1.812, 3.579, 9.176], [5.583, 10.521, 9.228], [8.623, 1.012, 7.782], [5.403, 2.702, 14.033], [4.546, 15.267, 8.234], [6.194, 0.918, 2.584], [13.962, 7.363, 7.8], [11.608, 6.706, 12.042], [4.902, 5.61, 10.966], [11.287, 13.014, 4.382], [2.804, 10.976, 9.284], [12.91, 10.592, 14.337], [8.25, 13.387, 7.451], [0.94, 9.653, 5.281], [7.48, 6.256, 5.018], [8.757, 4.173, 8.063], [11.608, 11.386, 1.457], [6.064, 1.298, 6.379], [11.407, 12.456, 11.052], [14.209, 0.822, 4.588], [3.539, 3.568, 0.792], [7.522, 0.824, 11.607], [2.427, 8.378, 8.249], [11.424, 0.235, 8.986], [13.527, 6.273, 4.04], [14.464, 13.587, 14.029], [9.335, 7.294, 13.799], [7.627, 10.524, 5.446], [6.295, 11.358, 2.014]]}}, "run_times": ["melt and quench on a learned NEP in LAMMPS, and an anneal on PET-MAD-S 1.6, 6 runs (100 atoms): 1,014 to 1,078 s each on 4 vCPUs (AMD EPYC).", "r²SCAN+rVV10 relaxation in VASP, 6 runs (100 atoms): 940 to 3,021 s each on 16 vCPUs (AMD EPYC, Intel Xeon).", "a step, with no result, 4 runs: 93 to 14,405 s each on 16 vCPUs (AMD EPYC, Intel Xeon).", "r²SCAN+rVV10 elastic constants in VASP, 6 runs (100 atoms): 1,149 to 1,672 s each on 16 vCPUs (AMD EPYC, Intel Xeon).", "HSE06 levels in VASP, 4 runs (100 atoms): 207 to 338 s each on 16 vCPUs (AMD EPYC, Intel Xeon).", "r²SCAN optical spectrum in VASP, 4 runs (100 atoms): 597 to 1,190 s each on 16 vCPUs (AMD EPYC)."]}